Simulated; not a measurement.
{"formula": "Mg3VO4", "space_group": "P2/c", "property": "surface energy and band edges", "of": {"face": "(1 2 1)", "termination": "Mg3VO4, with Mg3VO4 at 2.12 Å beneath it as cut"}, "method": {"name": "r²SCAN+U (U = 1 eV on V) on a slab, with HSE06 for the band edges that are marked so", "program": "dft", "known_error": "Magnets with a gap are untested, and on ten faces of other crystals ionisation energies were on average 0.8 eV too low in r²SCAN and 0.4 eV off in HSE06, and up to 1.7 and 1.1 too low. No slab in those tests had a U."}, "notes": ["The slab was started in the crystal's magnetic order, and no other was tried at the face.", "The band edges are the crystal's own, and leave out the face's states in the gap.", "The moments are sizes, for each element's outermost atoms, however deep those lie. Each is within a sphere whose radius is about 0.4 of its atom's shortest bond, so a change in that bond at the face changes the value by that alone.", "The cut breaks 16.7 Mg–O (2.08 to 2.13 Å) and 5.6 V–O (2.15 to 2.16 Å) bonds per nm², for the two new faces together.", "With a U, the d or f electrons at a face may have several states, and no other was sought.", "The slab is bare and stoichiometric. A learned potential (PET-OMat) chose its cut and starting positions, from which r²SCAN+U relaxed it, with its middle held. A reconstruction may have been missed.", "The remaining notes are on the crystal's structure and ground state.", "In our tests on oxides, the gap in r²SCAN with a U missed measured ones by 0.5 eV on average, and was about as often too wide as too narrow.", "r²SCAN+U can choose the wrong magnetic order, or give one to a crystal that really has none."], "caution": "Some of these results are doubtful; see the notes after them.", "values": {"surface_energy_J_per_m2": 1.17, "ionisation_energy_eV": 2.48, "electron_affinity_eV": -0.19, "ionisation_energy_hse06_eV": 2.94, "electron_affinity_hse06_eV": -0.43, "gap_at_face_eV": 1.31, "empty_surface_states_below_conduction_bottom_eV": 1.37, "tensile_surface_stress_averaged_over_directions_N_per_m": 3.1, "outer_atoms_move_out_from_slab_middle_A": {"O": 0.01, "V": 0.0, "Mg": -0.04}, "moment_within_spheres_of_topmost_atoms_μB": {"V": 2.21}, "their_moment_within_spheres_in_the_crystal_μB": {"V": 2.2}}, "structure": {"cell": {"a": 5.203, "b": 5.996, "c": 5.162, "beta": 109.34}, "sites": [["Mg", "2e", 0, 0.1236, 0.25], ["Mg", "2e", 0, 0.626, 0.25], ["Mg", "2f", 0.5, 0.8769, 0.25], ["V", "2f", 0.5, 0.3792, 0.25], ["O", "4g", 0.2398, 0.3691, 0.5001], ["O", "4g", 0.2485, 0.1219, 0.9962]], "relaxed_in": "r²SCAN+U (U = 1 eV on V)", "starting_structure": "a calculated one from the Open Quantum Materials Database", "slab": {"atoms": 256, "thickness_A": 17.0, "surface_cell": {"a": 8.48, "b": 16.91, "gamma": 89.7}}}, "ground_state": {"method": "r²SCAN+U", "program": "dft", "energy_above_hull_meV_per_atom": 4, "magnetic_order": "antiferromagnetic"}, "notes_on_the_results": {"notes": ["The lowest of the face's empty states lies only 1.18 eV under the vacuum level, and so may reach well outside the face.", "The remaining notes are on the crystal's structure and ground state.", "The lowest calculated mixture of competing phases rests on the fitted energy of V, with which that metal's compounds are usually off by 0.1 eV for each of its atoms, and seldom by over 0.3. Alloys and other metal-rich compounds of V are left out in r²SCAN+U, and one of them might lower the mixture."]}, "run_times": {"this_property": ["The learned potential PET-OMat, first guess at the structure, which DFT may not use (32 atoms): 13 s on 4 vCPUs (AMD EPYC).", "The learned potential PET-OMat, screening and relaxations of candidate slabs, 5 runs: from 10 s (at most 96 atoms) to 4.7 min (at most 200 atoms, 7 faces) on 16 vCPUs (AMD EPYC), summing to 9.8 min.", "r²SCAN+U relaxation in a fixed cell, 6 runs (spin-polarised, cell with vacuum): from 74 s (96 atoms, 4 k-points, 5 steps) to 3.2 min (256 atoms, 2 k-points, 4 steps) on 16 vCPUs (AMD EPYC), summing to 11 min.", "r²SCAN+U single point, 12 runs (spin-polarised): from 10 s (32 atoms, 108 k-points) to 8.6 min (256 atoms, 6 k-points, cell with vacuum) on 16 vCPUs (AMD EPYC), summing to 18 min.", "r²SCAN+U single point with band energies, 4 runs (spin-polarised): from 9 s (32 atoms, 36 k-points, bands at 1 k-point) to 19 min (256 atoms, 6 k-points, bands at 17 k-points, cell with vacuum) on 16 vCPUs (AMD EPYC), summing to 29 min.", "HSE06 single point (32 atoms, 36 k-points, spin-polarised): 44 s on 16 vCPUs (Intel Xeon).", "HSE06 single point, 3 runs (spin-polarised, cell with vacuum): from 5.6 min (64 atoms, 8 k-points) to 9.5 min (160 atoms, 2 k-points) on 16 vCPUs, summing to 23 min.", "Together these used 24 vCPU-hours.", "These runs were for 3 cuts of its faces together."]}}